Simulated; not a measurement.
{"series": "Ru(CH3CH(CH2)CH3)F4* → RuF4* + CH3CH(CH2)CH3* (CH3CH(CH2)CH3 is isobutyl, C4H9), on the clean faces of conductors", "what_changes": "the face", "about": "These values are gathered from the members' own records, and the series may have further members that aren't given here. A pair of members is compared in the methods that have both. The methods disagree on it if two put it in opposite orders, each by more than any stated margin, and it's otherwise too close to tell if one is within that margin. Signs are counted likewise. A percentage is null where the mean size is within the margin. Agreement between methods doesn't show that they're right.", "quantities": [{"quantity": "the reaction's energy, in eV", "methods_and_checks": ["Plane-wave PAW DFT. rev-vdW-DF2 made the structures and vibrations, from starts that learned potentials proposed, and r²SCAN+rVV10, optB88-vdW and RPBE are single points on those structures. optB88-vdW is close kin to rev-vdW-DF2, so their agreement shows little, and RPBE has no dispersion, so it binds large fragments too weakly. A star marks what is adsorbed. Each fragment is alone in its cell on a clean face, where a film that grows is crowded and rough. Energies are electronic, with no zero-point energy unless they say so. Against 9 binding energies of H, O and small molecules on Ru, Rh and Ir, derived from measurements, the mean absolute error was 0.33 eV (29% of the mean size) in rev-vdW-DF2, 0.49 (43%) in r²SCAN+rVV10, 0.33 (29%) in optB88-vdW and 0.29 (25%) in RPBE. In rev-vdW-DF2, all of them were too strong. RPBE's error is mostly that of NH₃ and two alkanes, which it binds too weakly or not at all. In rev-vdW-DF2, 7 differences between them of over 0.2 eV (0.61 on average) were 25% off, and 100% had the right sign. So rev-vdW-DF2 missed our pass mark (0.2 eV and 25%, with differences under 50% off and 85% right in sign). Trends between faces are barely tested. No measured case had a halogen, a precursor or a large ligand, or was on Mo or a compound. In all 26 whole reactions that were checked against tabulated enthalpies (of metal halides, carbonyls and RuO₄), all four methods put the way from the gaseous precursor to the film too far uphill, by a mean 1.6 to 1.9 eV a molecule (47% to 57% of the mean size). Their spread doesn't show this error, and how it's shared among the steps is unknown."], "members": [{"member": "RuAl(100)", "rev-vdW-DF2": -0.3, "r²SCAN+rVV10": -0.2, "optB88-vdW": -0.32, "RPBE": -0.18}, {"member": "RuAl(110)", "note": "RuF4* has a moment, but r²SCAN+rVV10 would make the whole slab a magnet. So that method ran without spin, and its energy includes rev-vdW-DF2's change with spin, of -0.00 eV.", "rev-vdW-DF2": -0.56, "r²SCAN+rVV10": -0.59, "optB88-vdW": -0.41, "RPBE": -0.13}], "agreement": {"margin": 0.05, "all methods but RPBE": {"on_each_member's_sign": {"agree": 2, "disagree": 0}, "on_each_pair's_order": {"agree": 1, "disagree": 0}}, "all methods": {"on_each_member's_sign": {"agree": 2, "disagree": 0}, "on_each_pair's_order": {"agree": 0, "disagree": 0, "too_close_to_tell": 1}}, "r²SCAN+rVV10 against rev-vdW-DF2": {"on_each_member's_sign": {"agree": 2, "disagree": 0}, "on_each_pair's_order": {"agree": 1, "disagree": 0}, "mean_difference": 0.035, "mean_absolute_difference_as_percent_of_the_mean_size": 15.1, "mean_absolute_difference_in_changes_between_members_as_percent_of_their_mean_size": 50.0}, "optB88-vdW against rev-vdW-DF2": {"on_each_member's_sign": {"agree": 2, "disagree": 0}, "on_each_pair's_order": {"agree": 1, "disagree": 0}, "mean_difference": 0.065, "mean_absolute_difference_as_percent_of_the_mean_size": 19.8, "mean_absolute_difference_in_changes_between_members_as_percent_of_their_mean_size": 65.4}, "RPBE against rev-vdW-DF2": {"on_each_member's_sign": {"agree": 2, "disagree": 0}, "on_each_pair's_order": {"agree": 0, "disagree": 0, "too_close_to_tell": 1}, "mean_difference": 0.275, "mean_absolute_difference_as_percent_of_the_mean_size": 64.0, "mean_absolute_difference_in_changes_between_members_as_percent_of_their_mean_size": 119.2}}}, {"quantity": "the barrier, as the rise from the reactants to the highest of them, the top and the products, in eV", "methods_and_checks": ["Plane-wave PAW DFT. rev-vdW-DF2 made the structures and vibrations, from starts that learned potentials proposed, and r²SCAN+rVV10, optB88-vdW and RPBE are single points on those structures. optB88-vdW is close kin to rev-vdW-DF2, so their agreement shows little, and RPBE has no dispersion, so it binds large fragments too weakly. A star marks what is adsorbed. Each fragment is alone in its cell on a clean face, where a film that grows is crowded and rough. Energies are electronic, with no zero-point energy unless they say so. Against 15 barriers of small molecules on Ru, Rh, Ir and NiAl, derived from measurements (three are those of functionals that match molecular beams, one of them RPBE), the mean absolute error was 0.41 eV (46% of the mean size) in rev-vdW-DF2, 0.50 (55%) in r²SCAN+rVV10, 0.35 (39%) in optB88-vdW and 0.16 (18%) in RPBE. On average rev-vdW-DF2 put the 7 from the gas 0.56 eV (77%) too low, the 5 splittings on the surface 0.29 eV (31%) too low and the 3 recombinations 0.28 eV (22%) too high. In rev-vdW-DF2, 29 differences between them of over 0.2 eV (0.87 on average) were 58% off, and 86% had the right sign. So rev-vdW-DF2 missed our pass mark (0.2 eV and 25%, with differences under 50% off and 85% right in sign). RPBE met it. Trends between faces are barely tested. No measured case had a halogen, a precursor or a large ligand, or was on Mo or a silicide. In all 26 whole reactions that were checked against tabulated enthalpies (of metal halides, carbonyls and RuO₄), all four methods put the way from the gaseous precursor to the film too far uphill, by a mean 1.6 to 1.9 eV a molecule (47% to 57% of the mean size). Their spread doesn't show this error, and how it's shared among the steps is unknown."], "members": [{"member": "RuAl(100)", "note": "On the lowest proposed path DFT couldn't converge this step's saddle, so the barrier is only an estimate, which may be too high or too low.", "rev-vdW-DF2": 1.82, "r²SCAN+rVV10": 1.6, "optB88-vdW": 1.78, "RPBE": 1.76}, {"member": "RuAl(110)", "note": "RuF4* has a moment, but r²SCAN+rVV10 would make the whole slab a magnet. So that method ran without spin, and its energy includes rev-vdW-DF2's change with spin, of -0.00 eV.", "r²SCAN+rVV10": 1.57, "optB88-vdW": 1.71, "RPBE": 1.81}]}]}